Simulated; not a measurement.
{"formula": "Zr2MnAg", "space_group": "P4/mmm", "property": "Bader charges", "method": {"name": "r²SCAN, with Bader's analysis of the density", "program": "our DFT code", "known_error": "In our tests on over 100 crystals, our DFT code's and VASP's mean charges of an element differed by 0.01 e in the median, and by about 0.3 e at most, in perchlorates, where our DFT code's match a calculation with all the electrons."}, "notes": ["A Bader charge is not an oxidation state: in a salt it's usually smaller, and in an alloy it also counts how the atoms share the space.", "Our own script averages the atoms' charges, and gives any maximum of the density on a bond between two like atoms of a non-metal or metalloid to those atoms.", "Electrons between the atoms, as in an electride, count as an atom's unless the density has a maximum there.", "The remaining notes are on the crystal's structure and ground state.", "r²SCAN can give a metal moments that are too large, or that the real one lacks, and can choose the wrong order."], "structure": {"cell": {"a": 3.084, "c": 8.142}, "sites": [["Zr", "2g", 0, 0, 0.2365], ["Mn", "1c", 0.5, 0.5, 0], ["Ag", "1d", 0.5, 0.5, 0.5]], "relaxed_in": "r²SCAN", "starting_structure": "a calculated one from the Alexandria database"}, "values": {"mean_charges_e": {"Zr": 0.93, "Mn": -0.79, "Ag": -1.07}, "mean_basin_volumes_Å3": {"Zr": 17.4, "Mn": 19.3, "Ag": 23.3}}, "ground_state": {"method": "r²SCAN", "program": "our DFT code", "energy_above_hull_meV_per_atom": 69, "magnetic_order": "ferrimagnetic"}, "run_times": {"this_property": ["Our DFT code, r²SCAN single point with Bader charges (4 atoms, 2,704 k-points, spin-polarised): 88 s on 4 vCPUs (AMD EPYC)."]}}